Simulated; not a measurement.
{"formula": "Ca2Pt3ZnSi4", "space_group": "P-4m2", "property": "optical response and colour of a metal", "method": {"name": "r²SCAN", "program": "dft", "known_error": "In our tests on 21 metals, its reflectance near 633 nm missed the measured one by 4 percentage points in the median, but by 19 to 28 in copper, TiN and AuAl₂, and in an earlier test by 38 in VN."}, "notes": ["The spectrum is that of independent particles, without local fields or spin–orbit coupling. The free electrons' damping isn't calculated, but taken as 0.1 eV. The transitions between bands are smeared by 0.1 eV, and their lifetimes, which would smooth peaks and dips, are left out.", "A reflectance is a flat surface's at normal incidence, and the colour is that of its mirror reflection in daylight. They and ε are means over polarisations. The film is free-standing and has that mean ε, and the sunlight is AM1.5G. The sphere is far smaller than the wavelength, and a value for a range is a mean over photon energy.", "The lowest plasmon is taken as the first energy at which ε₁ rises through zero with an ε₂ under 2, or under 5 if that zero is sharp. The strongest peak of energy loss can lie far higher. Over 8 eV ε₁ often grazes zero, so the plasmon can be many eV wide, and another zero could have counted. Its energy hasn't been tested against measurement."], "values": {"unscreened_plasma_energy_of_free_electrons_eV": 5.28, "least_unscreened_plasma_energy_over_polarisations_eV": 3.99, "polarisation_of_plasmon_and_onset": "across c", "lowest_plasmon_eV": 17.03, "interband_onset_eV": null, "reflectance_percent": {"450 nm": 42, "550 nm": 56, "633 nm": 64, "650 nm": 64}, "permittivity_at_633_nm": {"ε1": -9.0, "ε2": 13}, "interband_ε2": {"0.5 eV": 59, "0.75 eV": 37, "1 eV": 26, "1.25 eV": 20, "1.5 eV": 20, "2 eV": 12, "3 eV": 7.5, "5 eV": 7.5}, "plasmonic_quality_−ε1/ε2_at_633_nm": 0.72, "colour_CIELAB": {"L*": 80, "a*": 3, "b*": 15, "C*": 15}, "sunlight_absorbed_by_an_opaque_piece_percent": 36, "daylight_through_a_10_nm_film_percent": 40, "width_of_hyperbolic_range_eV": 0.0, "absorption_of_a_small_sphere_in_water_um2_per_um3": {"400 to 700 nm": 28, "700 to 1350 nm": 5.5}, "mean_interband_ε2_from_800_to_2500_nm": 30}, "structure": {"cell": {"a": 4.161, "c": 10.056}, "sites": [["Ca", "2g", 0, 0.5, 0.25], ["Pt", "1a", 0, 0, 0], ["Pt", "2g", 0, 0.5, 0.6236], ["Zn", "1b", 0.5, 0.5, 0], ["Si", "1c", 0.5, 0.5, 0.5], ["Si", "1d", 0, 0, 0.5], ["Si", "2g", 0, 0.5, 0.8625]], "relaxed_in": "r²SCAN", "starting_structure": "a calculated one from the Alexandria database"}, "ground_state": {"method": "r²SCAN", "program": "dft", "energy_above_hull_meV_per_atom": 0, "magnetic_order": "none"}, "notes_on_the_results": {"notes": ["The free electrons' plasma energy is 5.28 eV (5.8 across c and 4.0 along c). The plasmon is given for light polarised across c, where the crystal conducts best. That polarisation's ε₁ first rises through zero at 2.77 eV, but with an ε₂ of 7.8 that is too damped to count as a plasmon. The lowest zero that is sharp, or has little loss, is the plasmon at 17.03 eV.", "For light polarised across c, the ε₂ of the transitions between bands is already over 1 at 0.3 eV, the lowest energy that is looked at, so no onset is given. A clear window, in which it stays under 1 just above the plasmon, is looked for only where the plasmon lies under 5 eV.", "At 633 nm, depending on the polarisation, it reflects 62% across c and 68% along c, a contrast of 7 points by the unrounded values.", "Between 0.5 and 5 eV, a small sphere of it in water absorbs with its most prominent peak at 2.84 eV, where its cross-section for each volume is 38 μm² per μm³ and ε is −2.7 + 5.7i for the polarisation that absorbs most. By 5 eV that cross-section has risen further, to 54. The sphere's plasmon needs ε₁ near −3.5 and a small ε₂.", "From 5.08 eV to 6.38 eV, ε₁ is negative for one polarisation and positive for another, and that is the widest of several such stretches. But to count as hyperbolic it has to be larger in size than ε₂ in both, and no such range is 0.05 eV wide. Within that stretch it comes nearest at 5.69 eV, where ε is 1.2 + 6.6i across c and −1.3 + 7.4i along c."]}, "run_times": {"this_property": ["r²SCAN single point with independent-particle optics (10 atoms, 384 k-points, 77 empty bands, k·p interpolation between the k-points): 21 min on 4 vCPUs (AMD EPYC)."]}}